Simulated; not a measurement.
{"formula": "MoB2", "space_group": "R-3m", "property": "Raman spectrum", "method": {"name": "harmonic modes at Γ, from force constants by perturbation theory in r²SCAN", "program": "The DFT code, with our own scripts for the modes and their symmetries", "known_error": "In our tests on 8 metals, half of 23 measured Raman lines were met within 2.1%, but three were 13 to 15% off."}, "notes": ["The lines' areas aren't calculated.", "The k-points can move a metal's low modes far: in our tests a denser mesh raised one by half in one metal, and made a large imaginary one real in another."], "caution": "Some of these results are doubtful; see the notes after them.", "values": {"lines_allowed_by_symmetry": 6, "strongest_line_cm-1": null, "strongest_line_percent_of_area": null, "strongest_line_efficiency_1e-9_per_cm_per_sr": null, "total_efficiency_1e-9_per_cm_per_sr": null, "lines": [{"frequency_cm-1": 192, "symmetry": "Eg", "kinetic_energy_and_motion": "Mo 100%"}, {"frequency_cm-1": 273, "symmetry": "A1g", "kinetic_energy_and_motion": "Mo 100%"}, {"frequency_cm-1": 528, "symmetry": "A1g", "kinetic_energy_and_motion": "B 100%"}, {"frequency_cm-1": 625, "symmetry": "Eg", "kinetic_energy_and_motion": "B 100%; stretches B–B"}, {"frequency_cm-1": 703, "symmetry": "A1g", "kinetic_energy_and_motion": "B 100%"}, {"frequency_cm-1": 912, "symmetry": "Eg", "kinetic_energy_and_motion": "B 100%; stretches B–B"}], "optical_modes_by_where_symmetry_allows_them": {"Raman": "3A1g + 3Eg", "infrared": "2A2u + 2Eu"}}, "structure": {"cell": {"a": 3.014, "c": 20.861}, "sites": [["Mo", "6c", 0, 0, 0.0755], ["B", "6c", 0, 0, 0.1816], ["B", "6c", 0, 0, 0.3322]], "relaxed_in": "r²SCAN", "starting_structure": "a calculated one from the Materials Project"}, "ground_state": {"method": "r²SCAN", "program": "dft", "energy_above_hull_meV_per_atom": 0, "magnetic_order": "none"}, "notes_on_the_results": {"notes": ["In r²SCAN the crystal has no gap, so any laser would be in resonance.", "A separate calculation of its harmonic spectrum, by frozen waves, found no imaginary mode at its own wavevectors."]}, "run_times": {"this_property": ["r²SCAN DFPT Γ-point phonons with their ground state (6 atoms, 2,000 k-points): 4.6 min on 16 vCPUs (Intel Xeon)."]}}